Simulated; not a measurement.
{"formula": "AgBiCu2F8", "space_group": "I422", "property": "a calculation that gave no result", "of": {"calculation": "magnetocrystalline anisotropy", "settings": {"functional": "r2SCAN", "self-consistent": false}}, "method": {"name": "magnetocrystalline anisotropy, for the crystal as relaxed in r²SCAN+U (U = 3 eV on Cu)", "program": "dft"}, "notes": ["The remaining notes are on the crystal's structure and ground state.", "In our tests on five chlorides and bromides, the gap in r²SCAN with a U was up to 1.5 eV too narrow. We have tested no fluoride, whose gap may be several eV too narrow.", "With spin–orbit coupling a gap in r²SCAN+U is usually too narrow, so it needn't be nearer the real one than the gap without.", "r²SCAN+U can choose the wrong magnetic order, or give one to a crystal that really has none.", "Where Cu is beyond divalent, the gap and the moments can be false: r²SCAN with a U gave both to LaCuO₃, whose films are paramagnetic metals (Wang et al., arXiv:2504.07369, 2025)."], "structure": {"cell": {"a": 5.541, "c": 10.499}, "sites": [["Ag", "2a", 0, 0, 0], ["Bi", "2b", 0, 0, 0.5], ["Cu", "4d", 0, 0.5, 0.25], ["F", "16k", 0.1632, 0.3134, 0.6253]], "relaxed_in": "r²SCAN+U (U = 3 eV on Cu)", "starting_structure": "a calculated one, made by putting other elements into a structure from the Materials Project or the Crystallography Open Database and relaxing it with the learned potential PET-OMat"}, "ground_state": {"method": "r²SCAN+U", "program": "dft", "energy_above_hull_meV_per_atom": 5, "magnetic_order": "antiferromagnetic"}, "notes_on_the_results": {"notes": ["The anisotropy is not settled, since the spins' response to spin–orbit coupling could not be solved in second variation. Self-consistent runs, which don't need that response, weren't made."]}, "run_times": {"this_calculation": ["r²SCAN single point with force-theorem magnetic anisotropy, stopped by an error (24 atoms, 32 k-points, spin-polarised): 63 s on 16 vCPUs (AMD EPYC).", "r²SCAN single point (24 atoms, 32 k-points, spin-polarised): 59 s on 4 vCPUs (AMD EPYC).", "pymatgen, Ewald sums of magnetic dipoles: 1 s on 4 vCPUs (Intel Xeon).", "Together these used 21 vCPU-minutes."]}}